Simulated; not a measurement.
{"formula": "Sc6Co2Au", "space_group": "Immm", "property": "Bader charges", "method": {"name": "r²SCAN, with Bader's analysis of the density", "program": "our DFT code", "known_error": "In our tests on over 100 crystals, our DFT code's and VASP's mean charges of an element differed by 0.01 e in the median, and by about 0.3 e at most, in perchlorates, where our DFT code's match a calculation with all the electrons."}, "notes": ["Sites are numbered by element in the order of the structure's list, and are given only where an element's atoms differ by 0.05 e or more.", "A Bader charge is not an oxidation state: in a salt it's usually smaller, and in an alloy it also counts how the atoms share the space.", "Our own script averages the atoms' charges, and gives any maximum of the density on a bond between two like atoms of a non-metal or metalloid to those atoms.", "Electrons between the atoms, as in an electride, count as an atom's unless the density has a maximum there.", "The values leave out spin–orbit coupling.", "The remaining notes are on the crystal's structure and ground state.", "r²SCAN puts the magnetic metals Cr, Fe and Co too low in energy beside many of their compounds, so one that has been made can seem unstable, most of all where that element is among its competing phases."], "caution": "The crystal's structure or ground state is in some doubt; see the notes after the results.", "structure": {"cell": {"a": 8.786, "b": 8.673, "c": 9.163}, "sites": [["Sc", "8l", 0, 0.1921, 0.1719], ["Sc", "8m", 0.3025, 0, 0.2442], ["Sc", "8n", 0.3159, 0.2801, 0], ["Co", "4e", 0.1581, 0, 0], ["Co", "4i", 0, 0, 0.3818], ["Au", "2b", 0, 0.5, 0.5], ["Au", "2d", 0.5, 0, 0.5]], "relaxed_in": "r²SCAN", "starting_structure": "a calculated one from the Alexandria database"}, "values": {"mean_charges_e": {"Sc": 1.2, "Co": -2.18, "Au": -2.85}, "charges_of_unlike_sites_e": {"Sc1": 1.26, "Sc2": 1.04, "Sc3": 1.3, "Co1": -2.1, "Co2": -2.26, "Au1": -2.58, "Au2": -3.12}, "mean_basin_volumes_Å3": {"Sc": 14.3, "Co": 25.4, "Au": 37.7}}, "ground_state": {"method": "r²SCAN", "program": "our DFT code", "energy_above_hull_meV_per_atom": 43, "magnetic_order": "antiferromagnetic"}, "notes_on_the_results": {"notes": ["The remaining notes are on the crystal's structure and ground state.", "DFT often gives a metal weak moments that the real one lacks, so this one's may not be real."]}, "run_times": {"this_property": ["Our DFT code, r²SCAN single point with Bader charges, 2 runs (36 atoms, 128 k-points, spin-polarised): 3.4 to 9.6 min each on 16 vCPUs (AMD EPYC)."]}}